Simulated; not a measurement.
{"formula": "LiAuSb", "space_group": "F-43m", "property": "optical response and colour of a metal", "method": {"name": "r²SCAN", "program": "dft", "known_error": "In our tests on 21 metals, its reflectance near 633 nm missed the measured one by 4 percentage points in the median, but by 19 to 28 in copper, TiN and AuAl₂, and in an earlier test by 38 in VN."}, "notes": ["The spectrum is that of independent particles, without local fields or spin–orbit coupling. The free electrons' damping isn't calculated, but taken as 0.1 eV. The transitions between bands are smeared by 0.1 eV, and their lifetimes, which would smooth peaks and dips, are left out.", "A reflectance is a flat surface's at normal incidence, and the colour is that of its mirror reflection in daylight. They and ε are means over polarisations. The film is free-standing and has that mean ε, and the sunlight is AM1.5G. The sphere is far smaller than the wavelength, and a value for a range is a mean over photon energy. The dip is the lowest clear local minimum from 390 to 750 nm, and its place is only rough.", "r²SCAN puts the filled d bands of Au too high, so any transitions from them begin too low, in a true metal by some tenths of an eV.", "The lowest plasmon is taken as the first energy at which ε₁ rises through zero with an ε₂ under 2, or under 5 if that zero is sharp. The strongest peak of energy loss can lie far higher."], "caution": "The crystal's structure or ground state is in some doubt; see the notes after the results.", "structure": {"cell": {"a": 6.374}, "sites": [["Li", "4a", 0, 0, 0], ["Au", "4b", 0.5, 0.5, 0.5], ["Sb", "4c", 0.25, 0.25, 0.25]], "relaxed_in": "r²SCAN", "starting_structure": "a calculated one from the Materials Project"}, "values": {"unscreened_plasma_energy_of_free_electrons_eV": 6.15, "lowest_plasmon_eV": 2.36, "interband_onset_eV": null, "width_of_clear_window_above_plasmon_eV": 0.0, "reflectance_percent": {"450 nm": 14, "550 nm": 43, "633 nm": 76, "650 nm": 78}, "permittivity_at_633_nm": {"ε1": -5.2, "ε2": 2.1}, "dip_in_reflectance": {"wavelength_nm": 500, "reflectance_percent": 7}, "interband_ε2": {"0.5 eV": 11, "0.75 eV": 11, "1 eV": 17, "1.25 eV": 6.6, "1.5 eV": 3.7, "2 eV": 1.5, "3 eV": 2.9, "5 eV": 10}, "plasmonic_quality_−ε1/ε2_at_633_nm": 2.5, "colour_CIELAB": {"L*": 72, "a*": 29, "b*": 49, "C*": 57}, "sunlight_absorbed_by_an_opaque_piece_percent": 34, "daylight_through_a_10_nm_film_percent": 83, "absorption_of_a_small_sphere_in_water_um2_per_um3": {"400 to 700 nm": 34, "700 to 1350 nm": 5.0}, "mean_interband_ε2_from_800_to_2500_nm": 9.9}, "ground_state": {"method": "r²SCAN", "program": "dft", "energy_above_hull_meV_per_atom": 157, "magnetic_order": "none"}, "notes_on_the_results": {"notes": ["With the transitions between bands, the lowest plasmon lies at 2.36 eV, where the mean ε₁ rises through zero and ε₂, with the free electrons' part, is 1.3.", "Up to 8 eV, the mean ε₂ of the transitions between bands has local peaks of 19 at 0.9 eV and 12 at 4.6 eV. It is already over 1 at 0.3 eV, the lowest energy that is looked at, so no onset is given. It is over 1 at the plasmon, so no clear window, in which it would stay under 1, opens there.", "Between 0.5 and 5 eV, a small sphere of it in water absorbs with its most prominent peak at 2.09 eV, where its cross-section for each volume is 130 μm² per μm³ and ε is −3.3 + 1.7i. The sphere's plasmon needs ε₁ near −3.5 and a small ε₂.", "The remaining notes are on the crystal's structure and ground state.", "The crystal lies 157 meV per atom above another structure of this formula, one from Alexandria in space group F-43m too but with its atoms arranged differently."]}, "run_times": {"this_property": ["r²SCAN single point with independent-particle optics (3 atoms, 1,024 k-points, 20 empty bands): 27 s on 4 vCPUs (AMD EPYC)."]}}